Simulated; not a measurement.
{"formula": "CsCaGaTe3", "space_group": "Cmcm", "property": "electric field gradients and quadrupole couplings", "method": {"name": "r²SCAN+rVV10", "program": "dft", "known_error": "In our tests on 74 crystals, 83 quadrupole couplings of various elements lay typically 10% from the measured ones, and within 25% four times in five, though small ones can be far off."}, "notes": ["The gradients are for atoms at rest. Vzz is the tensor's principal value of largest size. A coupling is the size of eQVzz/h, for the isotope's tabulated quadrupole moment Q (Stone, IAEA, INDC(NDS)-0833, 2021). A site's number counts its element's sites in the structure's order.", "Spin–orbit coupling is left out, which can move the gradients at and beside Te. In our tests it moved some heavy elements' by next to nothing, and Bi's in Bi₂Se₃ by over half.", "The remaining notes are on the crystal's structure and ground state.", "Without spin–orbit coupling, a narrow gap in r²SCAN+rVV10 of a compound of Sb, Te, Hg or Tl can be too wide as well as too narrow.", "With spin–orbit coupling a gap in r²SCAN+rVV10 is usually too narrow, so it needn't be nearer the real one than the gap without."], "caution": "Some of these results are doubtful; see the notes after them.", "structure": {"cell": {"a": 4.404, "b": 16.815, "c": 12.026}, "sites": [["Cs", "4c", 0, 0.2602, 0.25], ["Ca", "4a", 0, 0, 0], ["Ga", "4c", 0, 0.548, 0.25], ["Te", "4c", 0, 0.9473, 0.25], ["Te", "8f", 0, 0.3733, 0.5656]], "relaxed_in": "r²SCAN+rVV10", "starting_structure": "a calculated one from the Open Quantum Materials Database"}, "values": {"sites": {"Cs": {"Vzz_1e21_V_per_m2": 2.97, "asymmetry": 0.2, "isotope": "133Cs", "quadrupole_coupling_size_MHz": 0.246, "highest_NQR_line_MHz": 0.053}, "Ca": {"Vzz_1e21_V_per_m2": 1.06, "asymmetry": 0.4, "isotope": "43Ca", "quadrupole_coupling_size_MHz": 1.05, "highest_NQR_line_MHz": 0.221}, "Ga": {"Vzz_1e21_V_per_m2": -6.9, "asymmetry": 0.5, "Vzz_axis": "along c", "isotope": "69Ga", "quadrupole_coupling_size_MHz": 28.5, "highest_NQR_line_MHz": 14.9}, "Te1": {"Vzz_1e21_V_per_m2": -31.5, "asymmetry": 0.98}, "Te2": {"Vzz_1e21_V_per_m2": 45.3, "asymmetry": 0.13}}}, "ground_state": {"method": "r²SCAN+rVV10", "program": "dft", "energy_above_hull_meV_per_atom": 38, "magnetic_order": "none"}, "notes_on_the_results": {"notes": ["By Löwdin's projections, Ga's p orbital along the axis of Vzz holds 0.70 electrons, and the two across it 0.61 each on average. These counts move charge from anions to cations, so they compare only between sites with like neighbours, and to about 0.03 electron. In our tests an imbalance of under 0.2 electron followed the gradient poorly.", "Where the asymmetry is near 1, Vzz's sign and axis say little."]}, "run_times": {"this_property": ["r²SCAN+rVV10 single point with electric field gradients (12 atoms, 120 k-points): 13 s on 16 vCPUs (Intel Xeon).", "r²SCAN+rVV10 single point (12 atoms, 120 k-points): 20 s on 16 vCPUs (Intel Xeon).", "Together these used 8.8 vCPU-minutes."]}}